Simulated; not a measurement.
{"fragment": "N", "formula": "N", "covered_by": "N*, 15 in the cell, or 10.7 a nm²", "face": "Al₃Ti(110)", "about": "Part of a network of reactions for the thermal atomic layer deposition of Al3Ti on itself. The slab was cut from the crystal at rev-vdW-DF2's lattice (a = 3.833, c = 8.610 Å), and is 8.1 Å thick, with its lowest 57% of atoms held and Al outermost. In rev-vdW-DF2 it had the lowest surface energy of 23 endings of 9 low-index faces that aren't polar, each in its smallest cell, at chemical potentials midway between those of the film's equilibria with its two neighbouring solids. In rev-vdW-DF2's tests of this slab with Cl, CO and an adatom, a finer k-mesh than the energies' moved an energy of adsorption by up to 0.03 eV (1.9%), a wider cell (where the site was the same) by 0.007 eV (0.5%), and more held layers by 0.07 eV (4.5%), where the percentages are of those energies' mean size.", "method": "Plane-wave PAW DFT in our DFT code. rev-vdW-DF2 made the structures and vibrations, from starts that learned potentials proposed, and r²SCAN+rVV10, optB88-vdW and RPBE are single points on those structures. optB88-vdW is close kin to rev-vdW-DF2, so their agreement shows little. RPBE has no dispersion, so it binds large fragments too weakly, to the slab and to each other. A star marks what is adsorbed. Energies are electronic, with no zero-point energy unless they say so. PET-MAD ran with D3 dispersion. The slab is Al66Ti18, with its lowest 48 atoms held, in a cell of 1.40 nm² by 22.5 Å, with a dipole correction. Its k-mesh is 2×2 shifted for structures and 3×3 shifted for energies, which are extrapolated from a Gaussian smearing of 0.2 eV. Each energy had a search for lower electronic states. rev-vdW-DF2's also tested for a magnet, and the other methods have spin only where it found one. In a bond or a structure the slab's atoms are marked (s) and the layer's (l), and z is from the slab's highest atom under the layer alone. Atoms count as bonded within 1.22 times the sum of their covalent radii plus 0.1 Å, and hollows of different stacking aren't told apart. Wavenumbers are with the slab held still, so by the reduced mass the stretch of a bond to one of its atoms is too low, by up to about half where that atom is much the lighter. The layer is held still too, so the stretch of a heavy atom's bond to one of its light atoms can be several times too low. The layer's copies are spectators, and whatever the equation names is added to them. Every structure has that same count, which stay whole on the slab but are arranged anew, and its energy is taken against the layer alone, as its own search arranged it, which needn't be the lowest way. What is added can squeeze the spectators into the rest of a small cell, which can cost more than on a wide face at this coverage. Only a metal atom that is added, bare or in a complex, may bond to spectators, and not if one of its ligands is their like. Any other bond to one counts as another species, and so as another step. Whether such a layer would form, or last at a process's temperature, isn't tested here.", "the_layer_alone_in_rev-vdW-DF2": {"copies_by_their_bonds": {"N to 3 Al and 1 Ti": 15}, "copies_under_a_slab_atom": 9, "it_rebuilds_the_face": "It moves atoms of the slab by up to about 1.0 Å."}, "known_errors": ["Against 9 binding energies of H, O and small molecules on Ru, Rh and Ir, derived from measurements, the mean absolute error was 0.33 eV (29% of the mean size) in rev-vdW-DF2, 0.49 (43%) in r²SCAN+rVV10, 0.33 (29%) in optB88-vdW and 0.29 (25%) in RPBE. In rev-vdW-DF2, all of them were too strong. RPBE's error is mostly that of NH₃ and two alkanes, which it binds too weakly or not at all. In rev-vdW-DF2, 7 differences between them of over 0.2 eV (0.61 on average) were 25% off, and 100% had the right sign. So rev-vdW-DF2 missed our pass mark (0.2 eV and 25%, with differences under 50% off and 85% right in sign). Trends between faces are barely tested. No measured case had a halogen, a precursor or a large ligand, or was on Mo or a compound.", "That check is of clean faces. Among spectators only two values were checked, water's binding among O on Ru and CO's barrier to burning among O on Rh (with 0.44 of a layer, against the measured 0.5), and the mean absolute error was 0.18 eV (20% of the mean size) in rev-vdW-DF2, 0.33 (37%) in r²SCAN+rVV10, 0.18 (21%) in optB88-vdW and 0.27 (30%) in RPBE. These are too few for a pass.", "A lower arrangement may exist. A fragment that is no step's reactant has seldom had such a start.", "Of 161 random states and tops on covered faces, a search twice as long from another seed found one lower by over 0.1 eV for 29 (18%), by 1.12 eV at most, and only a higher one for 25. It found one for 1 of the 2 that had none.", "In 14 random cases with no spin in the narrower cells, VASP's r²SCAN+rVV10 gave the saddles' heights over their two ends within 0.008 eV of this program's on average (1.0% of their mean size), and 0.04 eV at worst."], "search": "The learned potential PET-MAD relaxed 124 starts, and then 64 changes to the lowest. Some were set aside, as one of the slab's atoms left its site (48 starts); two spectators came within bonding distance (9 starts). Another learned potential relaxed the lowest again. DFT relaxed 5 of the proposed structures.", "reaction": "NH3(g) → N* + 1.5 H2(g)", "its_energy_eV": {"covered": {"rev-vdW-DF2": -1.46, "r²SCAN+rVV10": -1.54, "optB88-vdW": -1.63, "RPBE": -0.82, "range": "0.81 eV, 59% of their mean size (0.17 eV without RPBE)", "signs": "agree"}, "clean": {"rev-vdW-DF2": -0.51, "r²SCAN+rVV10": -0.4, "optB88-vdW": -0.69, "RPBE": -0.03}}, "rise_from_the_clean_face_eV": {"rev-vdW-DF2": -0.95, "r²SCAN+rVV10": -1.14, "optB88-vdW": -0.94, "RPBE": -0.79, "range": "0.35 eV, 37% of their mean size (0.20 eV without RPBE)", "signs": "agree"}, "in_rev-vdW-DF2": {"bonded": "N to 3 Al and 1 Ti", "bonded_on_the_clean_face": "N to 2 Al and 1 Ti", "bonds_to_the_slab_Å": {"N1–Al(s)": [1.93, 1.95, 1.96], "N1–Ti(s)": [1.95]}, "bader_charge_e": -2.14, "work_function_eV": {"the_layer_alone": 4.46, "with_it": 4.5}, "wavenumbers_cm-1": "436 466 605", "to_the_nearest_spectators_Å": ["N1–N(l) 2.82", "N1–N(l) 3.03", "N1–N(l) 3.06"], "structure_Å": "N1 0.00 0.00 -1.77; Al(s) 0.06 0.70 -3.59; Ti(s) -1.29 -1.40 -2.17; Al(s) 1.30 -1.41 -2.09; Al(s) -0.08 1.06 -0.16; N(l) -0.01 -2.82 -1.77; N(l) -0.04 2.89 -0.83; N(l) 2.66 1.50 -1.73"}, "notes_on_the_results": {"doubts": ["N*, with the layer, moves an atom of the slab by about 1.0 Å, so it doesn't simply lie on the face as that was cut."]}, "run_times": ["a search for a fragment's layers with the learned potential PET-MAD (108 atoms): 5,026 s on 16 vCPUs (AMD EPYC).", "anneals by molecular dynamics, and relaxations with a learned potential, and not DFT (99 atoms): 85 s on one shared H100.", "relaxations with a learned potential, and not DFT, 2 runs (99 to 100 atoms): 1 to 2 s each on one shared H100.", "rev-vdW-DF2 relaxation of a slab in our DFT code, 10 runs (99 to 100 atoms): 44 to 155 s each on 16 vCPUs (AMD EPYC).", "rev-vdW-DF2 single point on a slab in our DFT code, with a search for lower electronic states, 3 runs (99 to 100 atoms): 50 to 324 s each on 16 vCPUs (AMD EPYC, Intel Xeon).", "a search for a fragment's poses with the learned potential PET-MAD (85 atoms): 57 s on 16 vCPUs (AMD EPYC).", "a search for a fragment's poses among spectators with the learned potential PET-MAD (100 atoms): 772 s on 16 vCPUs (AMD EPYC).", "r²SCAN+rVV10 single point on a slab in our DFT code, with a search for lower electronic states, 2 runs (99 to 100 atoms): 160 to 269 s each on 16 vCPUs (AMD EPYC, Intel Xeon).", "optB88-vdW single point on a slab in our DFT code, with a search for lower electronic states, 2 runs (99 to 100 atoms): 60 to 81 s each on 16 vCPUs (AMD EPYC, Intel Xeon).", "RPBE single point on a slab in our DFT code, with a search for lower electronic states, 2 runs (99 to 100 atoms): 39 to 127 s each on 16 vCPUs (AMD EPYC, Intel Xeon).", "rev-vdW-DF2 force constants of an adsorbate by finite differences in our DFT code (100 atoms): 76 s on 16 vCPUs (AMD EPYC)."]}